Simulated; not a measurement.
{"material": "amorphous SiO₂/largely crystalline HfO₂ with an oxide layer of 75% Sr and 25% Ti", "family": "dipole layers between amorphous silica and largely crystalline hafnia", "design": {"dopant": "Ti", "codopant": "Sr", "share": 75}, "added_cations_1e14_per_cm2": {"Sr": 5.44, "Ti": 1.81}, "method": "Learned potentials made this structure. NEP89 quenched the two films, and PET-MAD relaxed them, and then, with every mass set to 25 u, melted the middle of the stack at 5000 K, held it at 3200 K for 4.5 ps, cooled it to 1400 K in 9 ps and then to 100 K, and relaxed it. r²SCAN at 500 eV (PAW, Γ point, dipole correction) then relaxed it for up to 12 steps, towards 0.12 eV/Å. Atoms tagged 0 stayed where the potentials put them, and those tagged 2 moved as one body. The undoped stacks' and crystalline oxides' values were calculated beforehand in the DFT code, with the same PAW files. A threshold shift is the vacuum step of a blank, which is the same stack with a layer of HfO₂, less this stack's.", "check_against_measurements": "This method missed its check: for six elements, differences between mean shifts were 0.32 V off, where 0.25 was allowed and predicting no change gives 0.44. That supports a large change's direction, and not its size. The other quantities are unchecked. Measured with Sr alone, in other stacks: the most negative of five caps of unknown dose (Kirsch et al., Applied Physics Letters, 2008), whose shifts were 0.25 to 0.6 V in size (Sivasubramani et al., VLSI Symposium 2007). Measured with Ti alone, in other stacks: about +0.25 V for 1 nm of its oxide (Maeng et al., Applied Physics Letters 96, 082905, 2010).", "limits": "There is no silicon channel, gate metal or fixed charge, and the layer was put at the interface by hand. The potentials have no explicit long-range electrostatics. PET-MAD's energies favour large dipoles more than r²SCAN's do, so it probably exaggerates differences between layers. The slab's free faces can set its gap. The melt's height is fixed by an assumed volume for each oxide, which the added thickness mostly repeats.", "note": "This is one small glass. Its step scatters from glass to glass by 0.6 to 1.2 V, depending on the layer, so only the mean of many is a prediction. A state's shares are as the DFT code divides it among the atoms, and another division would give other shares.", "zero_of_the_shifts": "The blank only adds HfO₂ to HfO₂, which should shift nothing, yet its vacuum step lies 0.26 ± 0.05 V from that of the stack with no layer, for an unknown cause. So the zero of these shifts is unsure by about that much, and those from the blank were mostly more negative than the measured ones.", "threshold_shift_of_all_cells_V": {"mean": -0.927, "standard_error": 0.08, "cells": 128, "mean_from_the_stack_with_no_layer": -0.662}, "r2SCAN": {"vacuum_step_hafnia_less_silica_eV": -1.106, "slab_gap_eV": 3.56, "highest_filled_state_shares": {"O": 0.95, "Si": 0.03, "Hf": 0.0, "Sr": 0.02, "Ti": 0.0}, "lowest_empty_state_shares": {"O": 0.19, "Si": 0.02, "Hf": 0.0, "Sr": 0.0, "Ti": 0.78}, "threshold_shift_V": -0.185, "largest_force_left_eV_per_angstrom": 0.39, "dopants": {"Sr": {"effective_coordination_number": 5.46, "oxygen_bond_angstrom": 2.517, "share_of_its_oxygens_on_Si": 0.58, "share_of_its_oxygens_on_Hf": 0.48}, "Ti": {"effective_coordination_number": 3.76, "oxygen_bond_angstrom": 1.835, "share_of_its_oxygens_on_Si": 0.44, "share_of_its_oxygens_on_Hf": 0.33}}, "Si_O_Si_bridges": 41, "oxygens_on_one_Si": 14, "O_O_bonds": 0}, "structure_from_the_learned_potentials": {"cell_angstrom": [10.5, 10.5, 29.0], "elements": "O Si O Si O O O Si Si Si Si O O O O O O O Si O O O O O O O O Si Si O O O Si Si Si Si O O O O O Si O Si Si O O Si O O O Si Si Si O O Si O O O O O O O O O O Si Si O O Si O O O Hf Hf O O O O Hf Hf O O Hf O O O Hf Hf O Hf O O O O O O Hf Hf Hf O Hf Hf O O O O O O O O O Hf Hf Hf O O O O Hf Hf O O O Hf O O Hf O Hf Hf O Hf O O O O Hf O O O O O O O Sr Ti O Ti Sr O O Sr Sr Sr Sr O O O O", "tags": "000111001000100001110011001000101100001100001110000111111100111110111110122111221122221221111121112222111211111111122221222222111121212122122222111111111111111111", "positions_angstrom": [[5.39, 8.342, 5.774], [2.246, 3.444, 5.858], [2.34, 6.485, 7.842], [4.731, 2.105, 16.535], [8.889, 5.065, 10.611], [3.698, 0.539, 20.058], [1.194, 2.421, 5.14], [0.856, 8.887, 6.356], [7.604, 4.236, 10.028], [4.861, 2.137, 6.472], [2.404, 6.354, 6.213], [0.125, 1.775, 7.465], [0.505, 7.683, 12.12], [1.341, 10.381, 5.919], [5.27, 7.155, 8.089], [6.27, 3.005, 6.484], [5.158, 4.375, 8.333], [3.76, 5.563, 10.449], [3.555, 1.832, 9.417], [3.595, 9.873, 12.363], [3.773, 2.955, 5.565], [7.704, 4.504, 8.368], [7.872, 0.227, 10.42], [2.661, 6.328, 12.862], [3.962, 6.274, 5.844], [1.108, 8.76, 7.954], [2.234, 7.64, 10.309], [6.443, 4.4, 7.337], [5.823, 9.786, 6.388], [7.312, 9.922, 5.799], [5.642, 0.742, 11.452], [1.628, 7.661, 5.618], [2.205, 0.232, 13.021], [6.415, 7.621, 14.841], [0.986, 2.712, 8.445], [5.941, 8.342, 8.945], [6.418, 5.698, 6.345], [5.719, 9.681, 8.016], [3.694, 0.292, 9.864], [9.814, 9.164, 10.332], [4.353, 1.982, 8.023], [0.433, 1.247, 5.962], [5.031, 0.62, 5.914], [8.786, 10.09, 6.351], [10.356, 9.204, 11.912], [5.192, 8.713, 10.415], [2.307, 4.57, 16.308], [1.553, 7.498, 8.855], [9.752, 8.802, 6.088], [9.444, 0.815, 5.5], [1.853, 4.984, 5.523], [1.741, 6.714, 11.628], [10.397, 5.237, 9.971], [4.528, 10.141, 11.059], [7.521, 2.717, 10.634], [4.251, 2.971, 10.34], [7.174, 1.29, 11.401], [7.545, 1.278, 12.987], [0.121, 3.906, 9.092], [8.699, 10.322, 7.967], [7.534, 8.301, 9.262], [6.224, 4.903, 10.596], [4.97, 6.911, 15.211], [0.157, 6.602, 9.151], [1.926, 1.972, 9.507], [2.088, 3.343, 7.457], [0.896, 5.308, 11.268], [8.531, 9.628, 9.458], [4.733, 4.481, 9.905], [6.932, 6.895, 13.516], [7.433, 7.608, 16.082], [5.295, 6.881, 6.488], [5.353, 1.341, 15.224], [7.806, 0.584, 23.856], [7.478, 9.334, 22.042], [4.943, 5.981, 19.761], [7.54, 0.46, 18.245], [0.846, 7.608, 20.184], [10.247, 0.588, 23.805], [4.949, 9.34, 21.846], [0.894, 0.619, 20.197], [1.887, 4.014, 18.262], [1.115, 4.083, 22.331], [2.555, 4.082, 23.858], [4.996, 7.588, 23.804], [8.952, 5.834, 23.431], [10.114, 4.838, 15.074], [7.806, 4.083, 23.86], [2.228, 2.333, 22.043], [9.864, 2.327, 19.646], [7.451, 7.647, 18.12], [6.059, 9.223, 14.48], [4.046, 5.69, 16.582], [6.235, 0.568, 20.111], [2.556, 0.582, 23.857], [5.804, 4.077, 20.068], [6.134, 9.294, 18.108], [8.851, 0.495, 19.893], [7.478, 2.335, 22.044], [3.7, 5.833, 23.432], [3.701, 9.332, 23.431], [6.365, 4.085, 22.332], [0.797, 2.265, 18.129], [9.9, 5.799, 19.708], [2.16, 7.778, 18.532], [2.228, 9.334, 22.043], [3.432, 5.379, 18.588], [6.196, 7.592, 20.134], [1.004, 10.335, 11.957], [5.829, 6.16, 17.913], [0.891, 4.132, 20.121], [0.921, 9.446, 18.2], [8.57, 2.141, 18.058], [2.83, 7.278, 16.743], [4.943, 2.19, 19.797], [1.114, 0.584, 22.332], [8.952, 2.334, 23.433], [10.247, 4.089, 23.801], [10.201, 2.341, 21.847], [8.841, 4.118, 19.774], [7.806, 7.583, 23.857], [1.116, 7.584, 22.329], [8.951, 9.333, 23.432], [2.556, 7.582, 23.855], [10.2, 9.343, 21.846], [10.199, 5.842, 21.846], [9.994, 9.308, 19.687], [7.835, 0.455, 15.946], [0.825, 5.904, 18.171], [4.836, 9.335, 19.682], [2.228, 5.832, 22.043], [2.263, 0.724, 18.623], [6.365, 7.584, 22.331], [3.21, 2.733, 19.041], [6.365, 0.583, 22.331], [5.762, 1.829, 17.856], [7.478, 5.833, 22.045], [10.247, 7.589, 23.802], [8.737, 9.32, 17.965], [3.701, 2.333, 23.433], [4.95, 2.339, 21.849], [4.996, 4.088, 23.804], [4.996, 0.585, 23.803], [4.949, 5.842, 21.848], [9.316, 9.232, 13.131], [4.882, 3.726, 16.379], [8.826, 5.964, 17.706], [4.923, 6.766, 12.132], [10.317, 5.939, 16.44], [8.818, 7.548, 19.754], [6.804, 0.448, 14.533], [7.275, 4.062, 17.712], [1.882, 10.017, 14.439], [3.651, 7.619, 19.903], [1.81, 3.971, 13.817], [10.128, 9.784, 15.478], [3.774, 9.376, 15.699], [9.26, 6.654, 13.483], [2.387, 1.809, 13.123], [3.334, 1.343, 16.845], [3.381, 9.463, 18.202], [10.365, 7.452, 15.652]]}, "structure_after_r2SCAN": {"cell_angstrom": [10.5, 10.5, 29.0], "elements": "O Si O Si O O O Si Si Si Si O O O O O O O Si O O O O O O O O Si Si O O O Si Si Si Si O O O O O Si O Si Si O O Si O O O Si Si Si O O Si O O O O O O O O O O Si Si O O Si O O O Hf Hf O O O O Hf Hf O O Hf O O O Hf Hf O Hf O O O O O O Hf Hf Hf O Hf Hf O O O O O O O O O Hf Hf Hf O O O O Hf Hf O O O Hf O O Hf O Hf Hf O Hf O O O O Hf O O O O O O O Sr Ti O Ti Sr O O Sr Sr Sr Sr O O O O", "tags": "000111001000100001110011001000101100001100001110000111111100111110111110122111221122221221111121112222111211111111122221222222111121212122122222111111111111111111", "positions_angstrom": [[5.39, 8.342, 5.774], [2.246, 3.444, 5.858], [2.34, 6.485, 7.842], [5.451, 1.872, 15.894], [8.913, 5.048, 10.6], [4.432, 0.325, 19.42], [1.194, 2.421, 5.14], [0.856, 8.887, 6.356], [7.613, 4.249, 9.992], [4.861, 2.137, 6.472], [2.404, 6.354, 6.213], [0.125, 1.775, 7.465], [0.43, 7.704, 12.133], [1.341, 10.381, 5.919], [5.27, 7.155, 8.089], [6.27, 3.005, 6.484], [5.158, 4.375, 8.333], [3.762, 5.551, 10.422], [3.57, 1.832, 9.427], [3.756, 9.716, 12.317], [3.773, 2.955, 5.565], [7.704, 4.504, 8.368], [7.767, 0.163, 10.272], [2.745, 6.445, 12.787], [3.962, 6.274, 5.844], [1.108, 8.76, 7.954], [2.215, 7.693, 10.301], [6.443, 4.4, 7.337], [5.823, 9.786, 6.388], [7.312, 9.922, 5.799], [5.754, 0.763, 11.512], [1.628, 7.661, 5.618], [2.378, 0.126, 12.871], [7.005, 7.434, 14.256], [0.986, 2.712, 8.445], [5.941, 8.342, 8.945], [6.418, 5.698, 6.345], [5.719, 9.681, 8.016], [3.776, 0.311, 9.907], [9.805, 9.176, 10.287], [4.353, 1.982, 8.023], [0.433, 1.247, 5.962], [5.031, 0.62, 5.914], [8.786, 10.09, 6.351], [10.332, 9.231, 11.85], [5.273, 8.724, 10.405], [2.83, 4.435, 15.727], [1.553, 7.498, 8.855], [9.752, 8.802, 6.088], [9.444, 0.815, 5.5], [1.853, 4.984, 5.523], [1.741, 6.817, 11.639], [10.413, 5.247, 9.95], [4.668, 10.158, 11.058], [7.538, 2.699, 10.422], [4.265, 2.971, 10.351], [7.269, 1.316, 11.251], [7.972, 1.397, 12.671], [0.121, 3.906, 9.092], [8.699, 10.322, 7.967], [7.549, 8.241, 9.185], [6.235, 4.877, 10.595], [5.595, 6.637, 14.61], [0.154, 6.607, 9.13], [1.937, 1.968, 9.502], [2.088, 3.343, 7.457], [0.902, 5.374, 11.265], [8.515, 9.573, 9.403], [4.746, 4.47, 9.9], [7.413, 6.772, 12.86], [8.108, 7.342, 15.43], [5.295, 6.881, 6.488], [6.084, 1.035, 14.667], [8.561, 0.357, 23.221], [8.232, 9.107, 21.408], [5.683, 5.734, 19.12], [8.219, 0.242, 17.671], [1.575, 7.409, 19.582], [11.001, 0.362, 23.17], [5.704, 9.113, 21.212], [1.622, 0.383, 19.569], [2.582, 3.779, 17.706], [1.87, 3.857, 21.696], [3.31, 3.856, 23.223], [5.751, 7.362, 23.17], [9.706, 5.607, 22.796], [10.543, 4.345, 14.748], [8.56, 3.857, 23.225], [2.983, 2.107, 21.409], [10.576, 2.092, 19.031], [8.144, 7.398, 17.543], [6.555, 8.995, 13.981], [4.69, 5.447, 15.987], [6.953, 0.353, 19.481], [3.311, 0.356, 23.223], [6.542, 3.852, 19.445], [6.826, 9.055, 17.488], [9.572, 0.267, 19.302], [8.233, 2.108, 21.409], [4.455, 5.606, 22.798], [4.456, 9.106, 22.796], [7.12, 3.858, 21.698], [1.499, 2.052, 17.519], [10.604, 5.59, 19.115], [2.861, 7.564, 17.93], [2.983, 9.107, 21.408], [4.159, 5.108, 17.976], [6.935, 7.348, 19.483], [1.105, 10.218, 11.902], [6.54, 5.911, 17.266], [1.619, 3.901, 19.523], [1.587, 9.194, 17.562], [9.269, 1.91, 17.476], [3.518, 7.061, 16.149], [5.669, 1.986, 19.162], [1.869, 0.357, 21.697], [9.706, 2.108, 22.798], [11.001, 3.862, 23.167], [10.955, 2.114, 21.212], [9.577, 3.897, 19.137], [8.561, 7.357, 23.222], [1.87, 7.357, 21.695], [9.706, 9.107, 22.797], [3.31, 7.356, 23.221], [10.954, 9.116, 21.211], [10.954, 5.616, 21.211], [10.704, 9.08, 19.093], [8.487, 0.201, 15.51], [1.557, 5.699, 17.642], [5.537, 9.11, 19.05], [2.983, 5.606, 21.408], [2.978, 0.516, 18.001], [7.12, 7.357, 21.697], [3.912, 2.512, 18.461], [7.12, 0.356, 21.696], [6.478, 1.665, 17.231], [8.233, 5.606, 21.41], [11.002, 7.362, 23.167], [9.404, 9.063, 17.415], [4.456, 2.106, 22.798], [5.705, 2.113, 21.214], [5.75, 3.861, 23.169], [5.751, 0.359, 23.169], [5.704, 5.616, 21.213], [9.247, 9.497, 13.012], [5.502, 3.501, 15.696], [9.559, 5.783, 17.138], [5.044, 6.769, 12.034], [11.092, 5.583, 15.902], [9.523, 7.324, 19.192], [7.606, 0.097, 14.005], [8.076, 3.829, 16.942], [2.181, 10.002, 14.33], [4.392, 7.378, 19.253], [2.188, 3.808, 13.38], [10.608, 9.333, 15.224], [4.33, 9.281, 15.1], [9.525, 5.966, 13.179], [2.664, 1.667, 12.75], [4.041, 1.151, 16.255], [4.061, 9.252, 17.598], [11.002, 6.998, 14.965]]}, "run_times": ["melt and quench of 2 cells with the learned potential PET-MAD, 64 runs (162 atoms): 2,042 to 5,028 s each on 4 vCPUs (AMD EPYC, Intel Xeon).", "r²SCAN relaxation, 128 runs (162 atoms): 118 to 1,230 s each on 16 vCPUs (AMD EPYC, Intel Xeon).", "HSE06 single point, 4 runs (162 atoms): 370 to 527 s each on 16 vCPUs (AMD EPYC)."]}